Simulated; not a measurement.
{"formula": "BaCaGa2Si2", "space_group": "P6_3/mmc", "property": "orbital make-up of the electronic states", "method": {"name": "r²SCAN, with Löwdin's projections of the states", "program": "our DFT code", "known_error": "In our tests on 61 crystals, our DFT code and VASP agreed within 0.05 eV on a centre and 1 point on a share nine times in ten, but another choice of orbitals often changes a share by 10 to 60% of itself, and typically moves a centre by 0.1 eV, or by 0.3 for an early metal's d and 0.7 for a metal's p."}, "notes": ["Our DFT code projects the states on free atoms' orbitals, made orthogonal by Löwdin's method, and our own script averages over energy, so counts and shares are approximate.", "A shell's centre is the mean energy of the middle 80% of its filled states, over all its element's atoms, and its marks are the means around their 10% and 90% points. Its count includes its share of the bonds, so a formally empty shell has one too.", "Energies are from the Fermi level, and states are counted down to −17 eV. A shell may have gaps between its marks, so its centre is a mean and needn't be a level. Weight in a distant band can pull a mark far out, and the centre too.", "Densities of states are of both spins, and are converged to about 5%, except beside narrow peaks and in dips. Those at the Fermi level are averaged over about 0.1 eV, so beside a steep edge they take in its tail.", "The rest of the states lies in shells that aren't named, such as most elements' outer s, or in no orbital, as between the atoms. Most metals' empty p shells aren't projected on, so their neighbours' counts and shares take in part of that weight.", "The empty d shells of Ba and Ca are projected on for the shares, and not for the counts.", "The d shells of Ba and Ca are wide enough to take in part of the neighbours' states, so their weight at the Fermi level can be too high.", "These states are calculated without spin–orbit coupling, which would split Ba 5p."], "values": {"filled_shells": {"Ba 5p": {"electrons_per_atom": 5.9, "centre_eV": -13.84, "lower_mark_eV": -14.2, "upper_mark_eV": -13.0}, "Ga 4s": {"electrons_per_atom": 1.1, "centre_eV": -7.51, "lower_mark_eV": -10.2, "upper_mark_eV": -3.7}, "Ga 4p": {"electrons_per_atom": 2.7, "centre_eV": -3.36, "lower_mark_eV": -9.0, "upper_mark_eV": -0.6}, "Si 3p": {"electrons_per_atom": 3.3, "centre_eV": -3.11, "lower_mark_eV": -7.1, "upper_mark_eV": -1.3}}, "states_at_the_fermi_level_per_eV_per_atom": 0.37, "mean_states_per_eV_per_atom_in_ranges_from_the_fermi_level": {"−1.5 to 0 eV": 0.27, "−0.3 to 0 eV": 0.37, "0 to 0.3 eV": 0.39, "0 to 1.5 eV": 0.39}, "shares_at_the_fermi_level_percent": {"Ba 5d": 31, "Ga 4p": 23, "Ca 3d": 19, "Si 3p": 17, "Ga 4s": 2, "the rest": 8}, "states_at_the_fermi_level_per_eV_per_atom_of_its_element": {"Ba 5d": 0.7, "Ca 3d": 0.43, "Ga 4s": 0.022, "Ga 4p": 0.25, "Si 3p": 0.19}}, "structure": {"cell": {"a": 4.158, "c": 19.304}, "sites": [["Ba", "2b", 0, 0, 0.25], ["Ca", "2a", 0, 0, 0], ["Ga", "4f", "1/3", "2/3", 0.1216], ["Si", "4f", "1/3", "2/3", 0.6089]], "relaxed_in": "r²SCAN", "starting_structure": "a calculated one from the Open Quantum Materials Database"}, "ground_state": {"method": "r²SCAN", "program": "our DFT code", "energy_above_hull_meV_per_atom": 5, "magnetic_order": "none"}, "notes_on_the_results": {"notes": ["Within 1.5 eV of the Fermi level the density of states, per eV and atom and averaged over about 0.1 eV, is highest (0.55) at the upper end of that range. Within 1.5 eV of the Fermi level it is lowest (0.083) at −1.20 eV."]}, "run_times": {"this_property": ["Our DFT code, r²SCAN single point with density of states, 2 runs (12 atoms, 300 k-points, 1,296-point k-mesh for the density of states): 32 to 34 s each on 16 vCPUs (Intel Xeon).", "Of these, the runs added for the analysis of the shells (methods run: r²SCAN) used 9.1 vCPU-minutes.", "Of these, the runs added for the analysis of the Fermi level (methods run: r²SCAN) used 8.5 vCPU-minutes.", "A calculation may also rest on runs that weren't added for it."]}}